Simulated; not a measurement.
{"step": "N–H + H on an anion → bare N + H₂, in a cell of charge +1", "site": "a dangling bond on N, backed by two Si and one Ga", "place": "1.1 Å into the amorphous Si₃N₄ from interface 1, the metal face, (0001), of Al₀.₂₅Ga₀.₇₅N under Si₃N₄", "stack": "Si₃N₄ on the polar faces of Al₀.₂₅Ga₀.₇₅N", "series": ["the step X–H + H on an anion → bare X + H₂, in a cell of charge +1 (X is the site's own atom), at the dangling bonds in a stack of Si₃N₄ on the polar faces of Al₀.₂₅Ga₀.₇₅N", "X–H + H on an anion → bare X + H₂, in a cell of charge +1 (X is the site's own atom), at the dangling bond that H152 leaves in a stack of Si₃N₄ on the polar faces of Al₀.₂₅Ga₀.₇₅N, and in stacks of the same bonding, by the channel's share of Al"], "model": "The clean cell has 292 atoms and is 11.5 × 11.5 Å in the plane. It repeats 12 Å of Al₀.₂₅Ga₀.₇₅N and 11 Å of amorphous Si₃N₄, with no vacuum. In the plane the Al₀.₂₅Ga₀.₇₅N has r²SCAN's lattice constant of GaN (a = 3.184 Å). About a quarter of each plane's cations are Al, at random, but its band edges are an ordered alloy's. The film is one small network of about 3.0 g/cm³, which stands in for the glass. 10% of its atoms are H, which its band edges and permittivity leave out. Interface 1 has ten Ga–N and three Al–N bonds to the film. Interface 2 has seven N–Si bonds to the film, with three threefold N atoms left unbonded to it. Both faces' bonding was chosen by counting electrons, to fill every bond and to offset the crystal's polarisation. In r²SCAN the highest filled level, which lies mostly on N in the film, is 0.5 eV over the channel's valence edge. The cell has one twofold N atom, five fourfold N atoms and one fivefold Si atom. The cell has the bonds of a model of Si₃N₄ on the polar faces of GaN. That is one of 48 networks that were annealed by switching bonds under a model of springs, with 21 H atoms on chosen sorts of site. The learned potential PET-MAD relaxed the lowest, and r²SCAN chose among eight for a low energy, a clean gap, a small field in the channel and a usual density. The cell was aged until 47 anneals and pushes with PET-MAD proposed nothing that r²SCAN put 0.01 eV lower. r²SCAN then relaxed its atoms and its period. A real interface has many local structures, and this is only one.", "method": "Plane-wave PAW DFT in our DFT code, with waves that fade out about a cutoff of 510 eV and end at 561, the one k-point (¼, ¼, ¼) and 0.01 eV of Gaussian smearing. A model of springs sketched routes for this step, with its possible partners and the sides from which they meet. PET-MAD and another learned potential followed those, and proposed 6 routes. The meta-GGA r²SCAN took a single point at each one's top, and relaxed the ends of each, with all atoms free in a fixed lattice. It ran a climbing-image nudged elastic band of five inner images on 2 of them, and the one with about the lowest top is given, with a preference for the named bonds and for low ends. That path dipped under an end, so it was run again from the dip. The values in the screened hybrid HSE06 and the double range-separated hybrid HISS are single points on r²SCAN's structures. A charge's periodic images are removed by this study's own solution of Komsa and Pasquarello's model for layered dielectrics. A band edge is the bulk's in the same functional, lined up by the potential in its layer. Every functional's start, top and end were solved with a search for lower electronic states. This is one step at one site of one model, and another mechanism can be lower. The energies have no vibrations, tunnelling or temperature.", "known_errors": "Against 10 measured activation energies of H₂'s reaction with dangling bonds and of the H's loss, with zero-point terms, HSE06 was 0.35 eV off on average (16% of their size). That missed our marks, but beat predicting no change between like cases. The others' mean misses were: HISS 0.36 eV (17%), r²SCAN 0.39 eV (18%). At the Si and Ge of a channel, its barriers counted from H₂ in the gas were on average 0.33 eV too low (21%), and its energies to free an H atom 0.48 eV too high (18%). Some of the measured barriers count from H₂ dissolved in the oxide, which could move that first error by 0.1 eV (6%) either way. Those are all in Si, SiGe, SiC or SiO₂, and no other material's, passivant's or step's energy was checked. This stack's HSE06 barrier for holes from Al₀.₂₅Ga₀.₇₅N into amorphous Si₃N₄, at its (0001) face, is 0.83 eV (19% of the latter layer's calculated gap) under one laboratory's measurement. This stack's HSE06 barrier for electrons from Al₀.₂₅Ga₀.₇₅N into amorphous Si₃N₄, at its (0001) face, is 0.70 eV (94%) over one laboratory's measurement. At the nitride's K centre (a dangling bond on Si with three N behind it), HSE06 had the neutral's spin on that Si, as measured, at 6 of 6 sites, and the measured negative U at 2 of 6 sites (with no value at 1). The mean of its two levels was 1.22 eV too low (27% of the gap). This is no independent check. In 162 cases drawn at random, a wider search from another seed found a top over 0.1 eV lower in r²SCAN for 11, by up to 1.05 eV (65% of its barrier). In 124 cases, VASP's r²SCAN barrier on the same structures differed by 0.01 eV on average (0.9%). A site alone was relaxed once from the clean stack's structure, with no search for lower forms. ", "notes": ["In r²SCAN the end's H₂ is stretched, so it is bound to the site and not free.", "In r²SCAN the path passes a well of at least 0.21 eV, so it is more than one step, and only one of its tops was climbed.", "The hybrids' values are single points on r²SCAN's path.", "In HSE06, HISS and r²SCAN the top has a hole in the stack's own bands, or on atoms further from the site. Its energy then may depend on this thin cell, so no barrier or reaction energy uses it.", "In HSE06, HISS and r²SCAN the end has a hole in the stack's own bands, or on atoms further from the site. Its energy then may depend on this thin cell, so no barrier or reaction energy uses it."], "conventions": "The reaction energy is the end's less the start's. Each is this route's own local minimum, with the reactants or the products side by side, and their lowest form can lie well under it. Atoms keep their numbers in the clean stack, but for added ones and the site's own H, which follow those, and z runs across the layers. Each near atom is given in one periodic image, so a bond may cross the cell's edge. An IAO charge is an atom's charge in our DFT code's intrinsic atomic orbitals. This thin cell's gap is wider than the bulk's, so it can hold a carrier on atoms that it would leave in a thick layer.", "bonds_in_r²SCAN": {"broken": ["N151–H293", "N266–H294"], "formed": ["Al136–H294", "H293–H294"]}, "eV over the neutral dangling bond alone, H₂ in the gas and a hole at the valence edge of Al₀.₂₅Ga₀.₇₅N": {"start": {"HSE06": -3.67, "HISS": -4.22, "r²SCAN": -2.81}}, "paths": {"r²SCAN": {"note": "These energies are of the electronic state that the band followed. With the atoms unmoved, the search for lower states lowered the top by 0.24 eV and the end by 0.27 eV. Only the start, top and end were searched.", "distance_along_it_angstrom": [0.0, 0.97, 1.95, 3.07, 4.2, 5.33, 6.65], "uncorrected_energy_eV": [0.0, 0.31, 0.1, 0.76, 4.68, 4.6, 4.45], "lengths_angstrom": {"Al136–H294": [2.51, 2.1, 2.01, 1.98, 1.99, 1.93, 1.87], "N151–H293": [1.04, 1.03, 1.03, 1.02, 1.78, 2.39, 2.96], "N266–H294": [1.04, 1.98, 2.66, 2.42, 2.28, 2.26, 2.81], "H293–H294": [2.41, 2.6, 3.09, 1.96, 0.78, 0.75, 0.78]}}}, "hydrogen's_vibrations_in_r²SCAN": {"moving_atoms_with_all_others_held": ["H293", "H294"], "harmonic_modes_per_cm": {"start": [1042, 1062, 1139, 1209, 2937, 2951], "top": [456, 615, 808, 962, 1146, 3356], "end": [426, 590, 670, 1005, 1270, 3716]}, "note": "The top's unstable mode needs atoms that are held here, so it isn't among these, and the top's zero-point term keeps a mode too many.", "zero_point_energy_to_add_eV": {"barrier": {"H": -0.186, "D": -0.131}, "reverse_barrier": {"H": -0.021, "D": -0.015}, "reaction_energy": {"H": -0.165, "D": -0.117}}}, "electrons_in_HSE06": {"gap of Al₀.₂₅Ga₀.₇₅N, eV": 3.72, "start": {"iao_charges": {"H293": 0.3, "H294": 0.3, "N151": -0.93, "N266": -0.94}}, "top": {"iao_charges": {"H293": 0.04, "H294": 0.01, "N151": -0.81, "N266": -1.13}, "hirshfeld_spins": {"N151": 0.51, "N261": 0.35, "N253": 0.19, "N281": 0.19}}, "end": {"iao_charges": {"H293": 0.01, "H294": 0.07, "N151": -0.76, "N266": -1.12}, "hirshfeld_spins": {"N151": -0.58, "N261": 0.36, "N281": 0.22, "N185": -0.13}}}, "ends_in_r²SCAN": {"start": [{"atom": "H293", "bonds_angstrom": {"N151": 1.036}}, {"atom": "H294", "bonds_angstrom": {"N266": 1.044}}, {"atom": "N151", "bonds_angstrom": {"H293": 1.036, "Si208": 1.789, "Si211": 1.846, "Ga148": 1.984}, "bond_angles_degrees": [104.7, 105.1, 105.6, 107.1, 114.2, 118.9]}, {"atom": "N266", "bonds_angstrom": {"H294": 1.044, "Si231": 1.8, "Si208": 1.835, "Al145": 1.965}, "bond_angles_degrees": [91.1, 97.0, 104.0, 115.7, 117.5, 122.1]}], "end": [{"atom": "H293", "bonds_angstrom": {"H294": 0.779}}, {"atom": "H294", "bonds_angstrom": {"H293": 0.779, "Al136": 1.87}, "bond_angles_degrees": [85.9]}, {"atom": "N151", "bonds_angstrom": {"Si211": 1.797, "Si208": 1.802, "Ga148": 1.982}, "bond_angles_degrees": [106.9, 119.0, 121.0]}, {"atom": "N266", "bonds_angstrom": {"Si231": 1.704, "Si208": 1.722, "Al145": 1.868}, "bond_angles_degrees": [116.3, 121.8, 121.9]}]}, "near_atoms_in_r²SCAN_angstrom": {"start": {"H294": [-0.85, -0.06, 0.14], "H293": [0.48, 1.84, 0.79], "H159": [0.58, -1.06, 0.11], "H186": [0.94, -0.08, 1.26], "Al136": [0.83, -0.98, -1.48], "N266": [-1.85, 0.18, 0.29], "N185": [1.0, 0.69, 1.94], "N122": [1.28, 0.8, -1.97], "N151": [-0.19, 2.5, 0.37], "N129": [-0.95, -1.41, -2.04], "Ga148": [-0.04, 2.18, -1.59], "Al145": [-2.25, -0.14, -1.61], "Si208": [-1.81, 1.92, 0.87], "Si231": [-2.19, -1.06, 1.56], "N280": [-0.92, -0.88, 2.71], "Si199": [-0.4, 0.74, 2.97], "N130": [-1.82, 1.61, -2.12], "N169": [-1.84, 1.57, 2.5], "N291": [1.97, -1.9, 2.28], "Si193": [2.63, 1.2, 2.05], "H156": [-1.27, -3.25, 1.29], "Si211": [0.26, 4.16, 1.04], "N243": [-2.94, 3.04, 0.41], "H158": [-4.51, 0.71, 0.92], "N276": [1.86, 4.46, 0.46], "N253": [-1.03, 5.1, 0.41]}, "top, those over 0.1 Å from the start": {"H294": [0.0, 0.0, 0.0], "H293": [0.07, 0.77, 0.08], "H159": [0.8, -1.42, 0.12], "H186": [0.99, -0.04, 1.35], "N266": [-2.24, 0.24, 0.32], "N185": [1.05, 0.69, 2.05], "N151": [-0.33, 2.49, 0.35], "Al145": [-2.27, -0.13, -1.5], "Si208": [-1.93, 1.85, 0.87], "Si231": [-2.24, -0.98, 1.5], "Si211": [0.27, 4.03, 1.06], "H158": [-4.46, 0.66, 0.84]}, "end, those over 0.1 Å from the start": {"H294": [0.36, -1.05, 0.3], "H293": [-0.03, -0.41, 0.09], "H159": [0.62, -2.54, -0.26], "H186": [0.77, 0.4, 1.04], "Al136": [0.82, -1.19, -1.51], "N266": [-2.13, 0.25, 0.31], "N185": [0.91, 1.02, 1.82], "N122": [1.28, 0.69, -1.88], "N151": [-0.31, 2.51, 0.43], "Ga148": [-0.03, 2.1, -1.48], "Si208": [-1.93, 1.86, 0.88], "Si231": [-2.21, -0.97, 1.5], "N280": [-0.9, -0.78, 2.64], "Si199": [-0.47, 0.86, 2.95], "N169": [-1.94, 1.64, 2.56], "N291": [1.93, -1.81, 2.23], "Si193": [2.6, 1.33, 2.04]}}, "other_routes_in_r²SCAN": ["Its top lies 3.28 eV under the given one's, and in it N276–H293 also forms and H293–H294 doesn't change as named."], "run_times": ["r²SCAN relaxation in our DFT code (292 atoms): 58 s on 16 vCPUs (AMD EPYC).", "r²SCAN single point with a search for lower states in our DFT code, 5 runs (291 to 293 atoms): 137 to 4,101 s each on 16 vCPUs (AMD EPYC, Intel Xeon).", "sketches of the reaction's routes from a model of springs: 6 s on 2 vCPUs (AMD EPYC).", "searches for saddles and their ends with a learned potential, and not DFT (293 atoms): 71 s on one shared H100.", "r²SCAN single point in our DFT code, 6 runs (293 atoms): 53 to 151 s each on 16 vCPUs (AMD EPYC, AMD EPYC 9755, Intel Xeon, Intel Xeon Platinum 8488C).", "r²SCAN relaxation of a reaction's end in our DFT code, 15 runs (291 to 293 atoms): 85 to 673 s each on 16 vCPUs (AMD EPYC, Intel Xeon).", "search of the reaction's routes with the learned potential PET-MAD (293 atoms): 731 s on 16 vCPUs (AMD EPYC).", "r²SCAN elastic band in our DFT code, 3 runs (293 atoms): 1,495 to 1,889 s each on 16 vCPUs (AMD EPYC, Intel Xeon).", "r²SCAN relaxation of a reaction's end in our DFT code, 2 runs (293 atoms): 10 to 13 s each on one H100.", "HSE06 single point with a search for lower states in our DFT code (293 atoms): 4,072 s on 32 vCPUs (AMD EPYC).", "HSE06 single point with a search for lower states in our DFT code (292 atoms): 33 s on one H200.", "HSE06 single point with a search for lower states in our DFT code, 3 runs (291 to 293 atoms): 35 to 79 s each on one H100.", "HISS single point with a search for lower states in our DFT code, 4 runs (291 to 293 atoms): 51 to 94 s each on one H100.", "HISS single point with a search for lower states in our DFT code (292 atoms): 67 s on one H200.", "r²SCAN displacements of hydrogen in our DFT code, 3 runs (293 atoms): 318 to 681 s each on 16 vCPUs (AMD EPYC, Intel Xeon)."]}